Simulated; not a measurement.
{"formula": "Li14P2O3N6", "space_group": "P-3", "property": "lattice thermal conductivity", "of": {"temperature_K": 300}, "method": {"name": "the phonons' Boltzmann equation with three-phonon, four-phonon and isotope scattering, and wave-like tunnelling between branches, on forces from r²SCAN", "program": "The DFT code, phono3py 4.13 and FourPhonon 1.3, with our own scripts for the force constants", "known_error": "In our test of r²SCAN near 300 K on 44 crystals that are bonded in three dimensions, it lay typically 13% above single crystals' measured values and 50% above polycrystals', and one in ten was off by a factor of 2."}, "notes": ["The crystal is taken as perfectly ordered, and any mixing of its elements on one kind of site, as in a solid solution, would usually lower the conductivity, and greatly if their masses differ widely.", "The conductivity is a mean over directions, for the perfect lattice as it is at 0 K, whether or not that survives to this temperature.", "The force constants were fitted to the forces in 56 randomly displaced supercells, with Born charges found by perturbation theory with r²SCAN.", "The strongest bonds set the cubic forces' share, which says little of a loosely held atom.", "The carriers' medians are weighted by the heat that each mode carries, and that of the free path needn't be the product of the other two. These medians follow whichever modes still carry the heat, so more scattering can raise them.", "Branches are counted from the lowest at each wavevector.", "The phonons' mesh has 245 wavevectors, and a listed mode's share of the heat is that of all its equivalent wavevectors together. The modes nearest Γ also stand for the longer waves that the mesh misses, so their shares, and those of the lowest frequencies, depend on the mesh.", "Tunnelling between branches is in the conductivity, and is left out of the shares of the heat and of the medians.", "An element's sites are numbered in the order in which the structure lists them.", "Wavevectors q are in the reciprocal axes of the conventional cell.", "The remaining notes are on the crystal's structure and ground state.", "The gap in r²SCAN is typically 20 to 30% too narrow, by our tests."], "values": {"conductivity_W_per_m_K": 7.3, "conductivity_by_axis_W_per_m_K": {"a": 7.5, "b": 7.5, "c": 6.7}, "isotopically_pure_conductivity_W_per_m_K": 7.3, "conductivity_in_100_nm_grains_W_per_m_K": 5.5, "conductivity_by_axis_within_one_100_nm_grain_W_per_m_K": {"a": 5.8, "b": 5.8, "c": 5.1}, "frequency_below_which_heat_is_carried_in_100_nm_grains_cm-1": {"50%": 121, "90%": 260}, "percent_of_heat_by_the_lowest_three_branches_in_100_nm_grains": 75, "lattice_thermal_diffusivity_mm2_per_s": 2.3, "isochoric_heat_capacity_MJ_per_m3_K": 3.12, "heat_carriers": {"median_free_path_nm": 26, "median_speed_km_per_s": 5.5, "median_lifetime_ps": 4.6, "percent_of_heat_capacity_that_carries_half_the_heat": 0.67}, "frequency_below_which_heat_is_carried_cm-1": {"50%": 114, "90%": 217}, "percent_of_heat_by_frequency_cm-1": {"0 to 50": 5, "50 to 100": 37, "100 to 150": 29, "150 to 200": 16, "200 to 250": 4, "250 to 300": 2, "300 to 350": 1, "over 350": 4}, "percent_of_heat_by_branch": {"1": 22, "2": 33, "3": 25, "4": 4, "5": 5, "6": 1, "7 to 75": 9}, "modes_that_carry_the_most_heat": [{"branch": 3, "at": "q = (1/7, 0, 0)", "equivalent_wavevectors": 6, "frequency_cm-1": 90, "speed_km_per_s": 8.8, "lifetime_ps": 7.6, "percent_of_heat": 7.9}, {"branch": 2, "at": "q = (1/7, 0, 0)", "equivalent_wavevectors": 6, "frequency_cm-1": 60, "speed_km_per_s": 6.1, "lifetime_ps": 16, "percent_of_heat": 7.8}, {"branch": 1, "at": "q = (1/7, 0, 0)", "equivalent_wavevectors": 6, "frequency_cm-1": 54, "speed_km_per_s": 5.4, "lifetime_ps": 11, "percent_of_heat": 4.4}, {"branch": 3, "at": "q = (0, 1/7, 1/5)", "equivalent_wavevectors": 6, "frequency_cm-1": 116, "speed_km_per_s": 8.6, "lifetime_ps": 4.8, "percent_of_heat": 4.0}, {"branch": 3, "at": "q = (1/7, 0, 1/5)", "equivalent_wavevectors": 6, "frequency_cm-1": 118, "speed_km_per_s": 8.7, "lifetime_ps": 4.2, "percent_of_heat": 3.5}, {"branch": 2, "at": "q = (1/7, 0, 1/5)", "equivalent_wavevectors": 6, "frequency_cm-1": 74, "speed_km_per_s": 5.7, "lifetime_ps": 8.0, "percent_of_heat": 2.9}, {"branch": 2, "at": "q = (0, 1/7, 1/5)", "equivalent_wavevectors": 6, "frequency_cm-1": 77, "speed_km_per_s": 5.9, "lifetime_ps": 7.4, "percent_of_heat": 2.9}, {"branch": 2, "at": "q = (0, 0, 1/5)", "equivalent_wavevectors": 2, "frequency_cm-1": 49, "speed_km_per_s": 5.8, "lifetime_ps": 20, "percent_of_heat": 2.8}], "heat_capacity_weighted_anharmonic_linewidth_percent_of_frequency": 2.1, "cubic_forces_at_classical_thermal_displacements_percent_of_harmonic": 16, "four_phonon_percent_of_heat_carrying_phonons_scattering": 5, "tunnelling_percent_of_conductivity": 12}, "structure": {"cell": {"a": 5.633, "c": 7.966}, "sites": [["Li", "2c", 0, 0, 0.2503], ["Li", "6g", 0.0452, 0.3526, 0.0893], ["Li", "6g", 0.0809, 0.7035, 0.4087], ["P", "2d", "1/3", "2/3", 0.7274], ["O", "1a", 0, 0, 0], ["O", "2d", "1/3", "2/3", 0.9472], ["N", "6g", 0.0698, 0.694, 0.6748]], "relaxed_in": "r²SCAN", "starting_structure": "a calculated one from the Materials Project"}, "ground_state": {"method": "r²SCAN", "program": "dft", "energy_above_hull_meV_per_atom": 0, "magnetic_order": "none"}, "notes_on_the_results": {"notes": ["The conductivity would be 4% higher without four-phonon scattering, and unchanged in the relaxation-time approximation.", "Our own correction for the longest sound waves, which phono3py's mesh samples poorly, gives 17% of the conductivity.", "The grains' walls are taken to scatter every phonon. The conductivity in grains includes 0.88 W/(m K) of tunnelling, which was calculated again with the walls' scattering added to the modes' widths. The values by axis within one grain include tunnelling.", "Tunnelling isn't calculated again for the mean values without four-phonon scattering and with one isotope of each element, but is held at 0.88 W/(m K).", "By the fitted force constants, the lowest optical mode at Γ is 195 cm⁻¹, moving the atoms mostly perpendicular to c, with 46% of its kinetic energy on N, 31% on P and 21% on Li; and the lowest mode of the waves that double the cell, at A, is 116 cm⁻¹, moving the atoms mostly perpendicular to c, with 42% of its kinetic energy on N, 29% on Li (22% on Li3) and 27% on P. A mode can be low because its atoms are heavy, so these shares needn't show which atom is held most loosely.", "A separate calculation of its harmonic spectrum, by frozen waves, found no imaginary mode at its own wavevectors."]}, "run_times": {"this_property": ["Drawing of randomly displaced supercells: 2 s on 4 vCPUs (AMD EPYC).", "r²SCAN single point, 60 runs: from 5 s (100 atoms, 6 k-points) to 17 s (125 atoms, 2×2×2 k-mesh) on 16 vCPUs (AMD EPYC), summing to 9.7 min.", "r²SCAN DFPT permittivity and Born charges with their ground state (25 atoms, 48 k-points, further k-points of its own for the field's response): 10 s on 16 vCPUs (AMD EPYC).", "phono3py and FourPhonon, phonon Boltzmann transport with three-phonon scattering and randomly sampled four-phonon processes, after a fit of force constants to given forces (25 atoms, 245 three-phonon q-points): 12 min on 16 vCPUs (AMD EPYC).", "Together these used 5.8 vCPU-hours."]}}